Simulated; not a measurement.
{"formula": "Mg6Au5Sn", "space_group": "Immm", "property": "Mössbauer parameters", "of": {"nucleus": "197Au"}, "method": {"name": "r²SCAN", "program": "dft", "known_error": "Those of linear gold(I) were 11 to 38% too small, and those of square-planar gold(III) up to 1.9 mm/s off, most of all where the measured one is near zero."}, "notes": ["Spin–orbit coupling is left out, which can move the gradients at and beside Au and Sn. In our tests it moved some heavy elements' by next to nothing, and Bi's in Bi₂Se₃ by over half.", "The line was fitted to shifts from −1.47 to +2.45 mm/s, so one outside that range may be further off."], "caution": "Some of these results are doubtful; see the notes after them.", "values": {"sites": {"Au1": {"isomer_shift_mm_per_s": null, "quadrupole_splitting_mm_per_s": 0.67, "Vzz_1e21_V_per_m2": 5.94, "asymmetry": 0.64, "Vzz_axis": "along b"}, "Au2": {"isomer_shift_mm_per_s": null, "quadrupole_splitting_mm_per_s": -0.15}, "Au3": {"isomer_shift_mm_per_s": null, "quadrupole_splitting_mm_per_s": 0.06}}}, "structure": {"cell": {"a": 4.625, "b": 6.838, "c": 13.893}, "sites": [["Mg", "4g", 0, 0.227, 0], ["Mg", "8l", 0, 0.262, 0.3263], ["Au", "2b", 0, 0.5, 0.5], ["Au", "4i", 0, 0, 0.1692], ["Au", "4j", 0.5, 0, 0.3423], ["Sn", "2c", 0.5, 0.5, 0]], "relaxed_in": "r²SCAN", "starting_structure": "a calculated one from the Alexandria database"}, "ground_state": {"method": "r²SCAN", "program": "dft", "energy_above_hull_meV_per_atom": 46, "magnetic_order": "none"}, "notes_on_the_results": {"notes": ["The parameters are for atoms at rest. Velocities are for the γ ray of 77.3 keV. The splitting has the sign of eQVzz, for the ground level's tabulated quadrupole moment Q of +547 mb (Stone, IAEA, INDC(NDS)-0833, 2021). A site's number counts its element's sites in the structure's order.", "At Au1 the isomer shift comes out as +4.63 mm/s.", "At Au1, a coarser mesh of k-points changes the quadrupole splitting by 0.07 mm/s.", "At Au2 the isomer shift comes out as +4.58 mm/s.", "At Au2, a coarser mesh of k-points changes the quadrupole splitting by 0.04 mm/s.", "So its gradient, in 10²¹ V/m², isn't given as a value: Vzz = −1.37 along c and η = 0.52.", "At Au3 the isomer shift comes out as +4.05 mm/s.", "At Au3, a coarser mesh of k-points changes the quadrupole splitting by 0.04 mm/s.", "So its gradient, in 10²¹ V/m², isn't given as a value: Vzz = +0.54 along c and η = 0.08.", "By Löwdin's projections in the DFT code, Au1's d orbitals hold 9.82 electrons, and dxy + dx²−y² − (dxz + dyz)/2 − dz² is +0.01, with z along the axis of Vzz; Au2's d orbitals hold 9.83 electrons, and dxy + dx²−y² − (dxz + dyz)/2 − dz² is 0.00, with z along the axis of Vzz; Au3's d orbitals hold 9.81 electrons, and dxy + dx²−y² − (dxz + dyz)/2 − dz² is 0.00, with z along the axis of Vzz. These counts move charge from anions to cations, so they compare only between sites with like neighbours, and to about 0.03 electron. A positive imbalance makes Vzz more positive, but uneven p orbitals, which aren't counted, often outweigh it.", "The isomer shift is against a source in Pt, from the density at the nucleus by a straight line that is fitted to the measured shifts of 12 sites. It misses those by nearly a fifth of their range, so the shift isn't given as a value."]}, "run_times": {"this_property": ["r²SCAN single point with electric field gradients (12 atoms, 960 k-points): 85 s on 4 vCPUs (Intel Xeon).", "r²SCAN single point with electric field gradients on a coarser k-mesh as a check (12 atoms, 432 k-points): 68 s on 4 vCPUs (Intel Xeon).", "r²SCAN single point (12 atoms, 432 k-points): 14 s on 16 vCPUs (AMD EPYC).", "Together these used 14 vCPU-minutes."]}}